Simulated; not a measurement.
{"material": "amorphous SiO₂/largely crystalline HfO₂ with an oxide layer of 50% Bi and 50% La", "family": "dipole layers between amorphous silica and largely crystalline hafnia", "design": {"dopant": "La", "codopant": "Bi", "share": 50}, "added_cations_1e14_per_cm2": {"Bi": 3.63, "La": 3.63}, "method": "Learned potentials made this structure. NEP89 quenched the two films, and PET-MAD relaxed them, and then, with every mass set to 25 u, melted the middle of the stack at 5000 K, held it at 3200 K for 4.5 ps, cooled it to 1400 K in 9 ps and then to 100 K, and relaxed it. r²SCAN at 500 eV (PAW, Γ point, dipole correction) then relaxed it for up to 12 steps, towards 0.12 eV/Å. Atoms tagged 0 stayed where the potentials put them, and those tagged 2 moved as one body. The undoped stacks' and crystalline oxides' values were calculated beforehand in the DFT code, with the same PAW files. A threshold shift is the vacuum step of a blank, which is the same stack with a layer of HfO₂, less this stack's.", "check_against_measurements": "This method missed its check: for six elements, differences between mean shifts were 0.32 V off, where 0.25 was allowed and predicting no change gives 0.44. That supports a large change's direction, and not its size. The other quantities are unchecked. No measured shift was compared for Bi.", "limits": "There is no silicon channel, gate metal or fixed charge, and the layer was put at the interface by hand. The potentials have no explicit long-range electrostatics. PET-MAD's energies favour large dipoles more than r²SCAN's do, so it probably exaggerates differences between layers. The slab's free faces can set its gap. The melt's height is fixed by an assumed volume for each oxide, which the added thickness mostly repeats.", "note": "This is one small glass. Its step scatters from glass to glass by 0.6 to 1.2 V, depending on the layer, so only the mean of many is a prediction. A state's shares are as the DFT code divides it among the atoms, and another division would give other shares.", "zero_of_the_shifts": "The blank only adds HfO₂ to HfO₂, which should shift nothing, yet its vacuum step lies 0.26 ± 0.05 V from that of the stack with no layer, for an unknown cause. So the zero of these shifts is unsure by about that much, and those from the blank were mostly more negative than the measured ones.", "threshold_shift_of_all_cells_V": {"mean": -0.727, "standard_error": 0.077, "cells": 128, "mean_from_the_stack_with_no_layer": -0.463}, "r2SCAN": {"vacuum_step_hafnia_less_silica_eV": -0.094, "slab_gap_eV": 3.704, "highest_filled_state_shares": {"O": 0.83, "Si": 0.0, "Hf": 0.04, "Bi": 0.12, "La": 0.02}, "lowest_empty_state_shares": {"O": 0.45, "Si": 0.01, "Hf": 0.05, "Bi": 0.42, "La": 0.07}, "threshold_shift_V": -0.36, "largest_force_left_eV_per_angstrom": 0.1, "dopants": {"Bi": {"effective_coordination_number": 4.18, "oxygen_bond_angstrom": 2.236, "share_of_its_oxygens_on_Si": 0.22, "share_of_its_oxygens_on_Hf": 0.72}, "La": {"effective_coordination_number": 5.46, "oxygen_bond_angstrom": 2.436, "share_of_its_oxygens_on_Si": 0.33, "share_of_its_oxygens_on_Hf": 0.61}}, "Si_O_Si_bridges": 42, "oxygens_on_one_Si": 12, "O_O_bonds": 0}, "structure_from_the_learned_potentials": {"cell_angstrom": [10.5, 10.5, 30.0], "elements": "O O Si Si Si O O O Si O O Si O O Si O Si O Si Si O O O O O Si O Si O O O O Si O Si Si O O Si O O O O Si O O O O O O Si O O Si O O O O O O Si O Si O Si Si O O O Si Si O O O O O O O Hf O O Hf O Hf O Hf Hf O Hf O Hf Hf O O Hf O O O Hf O O O O O O Hf O O Hf O O Hf O O Hf O Hf O Hf O Hf Hf Hf O Hf O Hf O O O Hf O O O O O O O O O Hf O O Hf Bi La La O La Bi O O La O O O Bi O O O O O Bi O", "tags": "11100011100110011011101000011110000000100010011110101111001111101011100022111121112122111221121122212221122111211111211112212211121212112211111211111111111111111111", "positions_angstrom": [[3.899, 9.025, 10.238], [9.505, 0.81, 10.84], [0.921, 6.592, 11.07], [5.177, 0.056, 7.028], [10.236, 8.836, 7.414], [8.065, 0.122, 8.728], [1.18, 6.816, 15.028], [1.731, 10.39, 10.683], [6.166, 3.011, 11.958], [1.141, 4.42, 7.808], [4.697, 5.555, 5.848], [1.375, 3.49, 11.706], [9.431, 1.25, 13.55], [2.021, 5.082, 5.443], [1.091, 3.98, 6.242], [2.007, 8.612, 17.133], [4.997, 0.0, 16.322], [6.965, 6.523, 6.991], [9.083, 10.077, 9.863], [4.88, 4.633, 9.685], [1.089, 6.419, 9.478], [5.476, 10.496, 8.591], [8.134, 6.767, 9.422], [4.266, 1.364, 6.629], [8.49, 2.088, 6.999], [3.159, 6.142, 5.974], [2.283, 10.496, 5.658], [4.901, 10.352, 10.084], [1.319, 5.15, 11.681], [1.685, 2.578, 10.376], [5.302, 5.903, 10.617], [9.384, 10.019, 6.618], [2.674, 8.983, 6.172], [4.204, 9.258, 6.749], [2.622, 1.268, 6.642], [8.585, 3.684, 6.655], [8.774, 4.814, 7.835], [2.877, 6.382, 7.561], [2.329, 1.174, 9.84], [6.706, 0.15, 6.422], [2.934, 7.616, 5.29], [1.292, 8.655, 7.003], [1.81, 7.844, 11.578], [8.154, 0.487, 7.149], [1.854, 2.555, 6.063], [8.453, 8.961, 10.878], [3.247, 4.714, 9.503], [7.591, 8.146, 14.66], [5.497, 3.345, 10.486], [9.471, 7.399, 7.222], [0.264, 1.346, 14.552], [7.084, 4.106, 6.064], [7.308, 6.895, 11.982], [9.215, 1.883, 12.043], [6.013, 10.255, 11.214], [4.964, 6.796, 13.166], [10.009, 3.853, 5.809], [5.543, 4.683, 8.211], [4.852, 6.963, 19.004], [9.854, 6.832, 11.518], [8.431, 7.352, 10.879], [6.267, 4.506, 12.662], [2.701, 9.222, 11.348], [2.164, 1.002, 8.201], [5.89, 6.002, 12.134], [2.068, 5.464, 8.624], [10.314, 3.098, 12.034], [3.899, 1.155, 10.234], [5.257, 2.047, 12.866], [8.352, 6.4, 7.854], [6.032, 5.204, 6.738], [10.206, 9.215, 8.995], [9.352, 3.32, 23.066], [1.847, 10.18, 22.447], [6.749, 1.088, 19.742], [9.744, 0.022, 19.082], [0.222, 8.683, 20.537], [10.057, 6.905, 19.019], [3.289, 8.581, 22.895], [2.366, 5.044, 20.777], [7.168, 4.607, 18.086], [8.721, 5.204, 19.278], [9.931, 8.664, 24.71], [5.816, 3.688, 21.6], [1.877, 1.586, 24.372], [3.058, 1.544, 22.709], [8.851, 8.592, 19.396], [5.024, 5.72, 21.74], [0.466, 3.602, 17.223], [4.106, 3.362, 22.862], [8.664, 1.401, 22.861], [0.485, 0.134, 20.866], [10.208, 5.198, 20.943], [6.788, 4.736, 23.606], [5.93, 10.47, 21.766], [2.546, 3.353, 12.801], [9.743, 7.014, 22.825], [7.19, 7.727, 24.637], [5.914, 6.6, 23.685], [3.208, 0.158, 18.98], [9.858, 10.155, 22.57], [1.482, 3.536, 22.572], [1.958, 8.632, 24.526], [6.846, 2.045, 22.265], [7.585, 5.294, 15.447], [0.604, 6.907, 24.285], [1.701, 6.796, 22.587], [5.239, 9.314, 20.089], [5.98, 7.44, 20.664], [1.811, 1.672, 20.972], [1.87, 5.011, 24.595], [4.767, 1.434, 19.218], [9.823, 5.193, 17.225], [1.612, 1.077, 13.722], [8.543, 1.614, 19.1], [9.788, 3.337, 19.09], [8.697, 5.224, 22.826], [4.966, 3.424, 19.703], [0.958, 3.514, 20.541], [4.78, 9.084, 17.124], [1.151, 6.865, 20.561], [3.001, 5.157, 22.886], [0.489, 3.369, 24.266], [8.431, 2.087, 17.174], [8.36, 8.524, 23.232], [9.873, 1.404, 24.554], [3.527, 8.714, 18.837], [7.657, 4.473, 20.941], [4.572, 1.406, 21.219], [7.357, 10.317, 23.23], [0.786, 6.87, 17.093], [9.894, 5.194, 24.607], [7.728, 9.035, 21.008], [5.374, 8.372, 22.448], [7.397, 6.857, 22.223], [3.676, 0.272, 15.352], [3.919, 6.747, 23.947], [4.285, 0.005, 23.133], [0.319, 2.702, 15.435], [9.656, 7.871, 16.366], [3.51, 1.866, 13.881], [1.804, 3.3, 18.725], [3.752, 3.2, 15.195], [0.665, 10.254, 24.16], [3.615, 5.064, 18.467], [3.177, 5.324, 14.694], [5.786, 9.168, 13.168], [7.695, 9.1, 17.831], [9.157, 6.481, 14.499], [1.952, 9.27, 15.105], [9.591, 1.661, 21.03], [7.531, 6.927, 19.373], [6.403, 7.008, 17.019], [1.849, 5.016, 16.768], [6.196, 10.355, 15.236], [0.215, 0.031, 15.542], [6.914, 3.474, 16.361], [7.706, 2.458, 11.869], [2.155, 6.836, 18.778], [4.57, 5.771, 16.476], [2.909, 8.175, 20.885], [3.416, 9.613, 12.744], [8.421, 9.745, 15.936], [5.266, 1.293, 17.261]]}, "structure_after_r2SCAN": {"cell_angstrom": [10.5, 10.5, 30.0], "elements": "O O Si Si Si O O O Si O O Si O O Si O Si O Si Si O O O O O Si O Si O O O O Si O Si Si O O Si O O O O Si O O O O O O Si O O Si O O O O O O Si O Si O Si Si O O O Si Si O O O O O O O Hf O O Hf O Hf O Hf Hf O Hf O Hf Hf O O Hf O O O Hf O O O O O O Hf O O Hf O O Hf O O Hf O Hf O Hf O Hf Hf Hf O Hf O Hf O O O Hf O O O O O O O O O Hf O O Hf Bi La La O La Bi O O La O O O Bi O O O O O Bi O", "tags": "11100011100110011011101000011110000000100010011110101111001111101011100022111121112122111221121122212221122111211111211112212211121212112211111211111111111111111111", "positions_angstrom": [[3.857, 9.023, 10.212], [9.508, 0.801, 10.797], [0.879, 6.588, 11.042], [5.177, 0.056, 7.028], [10.236, 8.836, 7.414], [8.065, 0.122, 8.728], [0.99, 6.588, 14.76], [1.67, 10.382, 10.629], [6.101, 2.963, 11.867], [1.141, 4.42, 7.808], [4.697, 5.555, 5.848], [1.299, 3.481, 11.615], [9.286, 1.282, 13.45], [2.021, 5.082, 5.443], [1.091, 3.98, 6.242], [1.884, 8.578, 16.835], [4.754, -0.068, 16.102], [6.965, 6.523, 6.991], [9.072, 10.061, 9.856], [4.848, 4.619, 9.659], [1.066, 6.421, 9.449], [5.476, 10.496, 8.591], [8.1, 6.761, 9.408], [4.266, 1.364, 6.629], [8.49, 2.088, 6.999], [3.159, 6.142, 5.974], [2.283, 10.496, 5.658], [4.865, 10.349, 10.068], [1.279, 5.142, 11.634], [1.604, 2.574, 10.286], [5.266, 5.89, 10.578], [9.384, 10.019, 6.618], [2.674, 8.983, 6.172], [4.204, 9.258, 6.749], [2.622, 1.268, 6.642], [8.585, 3.684, 6.655], [8.774, 4.814, 7.835], [2.877, 6.382, 7.561], [2.287, 1.172, 9.825], [6.706, 0.15, 6.422], [2.934, 7.616, 5.29], [1.292, 8.655, 7.003], [1.755, 7.847, 11.539], [8.154, 0.487, 7.149], [1.854, 2.555, 6.063], [8.433, 8.946, 10.868], [3.218, 4.693, 9.491], [7.383, 8.053, 14.611], [5.423, 3.306, 10.412], [9.471, 7.399, 7.222], [0.131, 1.476, 14.414], [7.084, 4.106, 6.064], [7.261, 6.858, 11.946], [9.14, 1.899, 11.943], [6.0, 10.249, 11.161], [4.876, 6.702, 13.104], [10.009, 3.853, 5.809], [5.543, 4.683, 8.211], [4.607, 6.96, 18.749], [9.809, 6.804, 11.487], [8.39, 7.339, 10.864], [6.24, 4.448, 12.572], [2.636, 9.225, 11.297], [2.164, 1.002, 8.201], [5.848, 5.942, 12.095], [2.068, 5.464, 8.624], [10.23, 3.123, 11.928], [3.85, 1.139, 10.238], [5.194, 2.015, 12.778], [8.352, 6.4, 7.854], [6.032, 5.204, 6.738], [10.206, 9.215, 8.995], [9.102, 3.334, 22.782], [1.596, 10.195, 22.163], [6.533, 1.11, 19.449], [9.478, 0.052, 18.815], [-0.027, 8.696, 20.259], [9.811, 6.91, 18.698], [3.039, 8.595, 22.612], [2.088, 5.05, 20.493], [6.942, 4.651, 17.808], [8.424, 5.231, 19.05], [9.681, 8.679, 24.426], [5.545, 3.661, 21.321], [1.627, 1.6, 24.088], [2.808, 1.559, 22.425], [8.626, 8.606, 19.147], [4.773, 5.722, 21.453], [0.2, 3.648, 16.962], [3.856, 3.377, 22.578], [8.413, 1.416, 22.577], [0.256, 0.151, 20.576], [9.935, 5.235, 20.684], [6.537, 4.751, 23.322], [5.689, 10.474, 21.504], [2.504, 3.304, 12.659], [9.493, 7.029, 22.541], [6.939, 7.742, 24.353], [5.664, 6.615, 23.401], [2.918, 0.132, 18.722], [9.607, 10.17, 22.286], [1.232, 3.551, 22.288], [1.708, 8.647, 24.242], [6.605, 2.063, 21.995], [7.37, 5.216, 15.173], [0.353, 6.921, 24.002], [1.45, 6.811, 22.303], [5.0, 9.356, 19.804], [5.72, 7.454, 20.393], [1.582, 1.686, 20.697], [1.619, 5.026, 24.311], [4.503, 1.383, 18.957], [9.626, 5.285, 16.798], [1.431, 1.11, 13.536], [8.311, 1.662, 18.821], [9.516, 3.428, 18.8], [8.446, 5.239, 22.543], [4.736, 3.386, 19.401], [0.672, 3.505, 20.271], [4.602, 9.019, 16.902], [0.891, 6.868, 20.288], [2.75, 5.172, 22.602], [0.239, 3.383, 23.982], [8.248, 2.173, 16.898], [8.109, 8.538, 22.948], [9.623, 1.418, 24.27], [3.279, 8.692, 18.574], [7.389, 4.476, 20.657], [4.356, 1.444, 20.96], [7.106, 10.332, 22.946], [0.634, 6.859, 16.832], [9.643, 5.209, 24.323], [7.479, 9.068, 20.738], [5.123, 8.387, 22.164], [7.143, 6.876, 21.935], [3.366, 0.21, 15.237], [3.669, 6.762, 23.663], [4.035, 0.019, 22.85], [0.176, 2.94, 15.089], [9.745, 8.084, 15.908], [3.403, 1.761, 13.72], [1.512, 3.241, 18.472], [3.625, 3.07, 15.042], [0.415, 10.268, 23.876], [3.409, 5.037, 18.266], [2.963, 5.202, 14.495], [5.687, 9.05, 13.049], [7.584, 9.022, 17.489], [9.053, 6.356, 14.336], [1.607, 9.354, 14.903], [9.389, 1.72, 20.738], [7.284, 6.968, 19.122], [6.183, 6.972, 16.734], [1.679, 5.006, 16.624], [5.916, 10.323, 14.98], [0.123, 0.316, 15.567], [6.621, 3.477, 16.104], [7.64, 2.442, 11.701], [1.917, 6.874, 18.535], [4.405, 5.629, 16.263], [2.671, 8.189, 20.618], [3.324, 9.661, 12.689], [8.294, 9.739, 15.663], [5.062, 1.215, 17.033]]}, "run_times": ["melt and quench of 2 cells with the learned potential PET-MAD, 64 runs (164 atoms): 2,328 to 7,603 s each on 4 vCPUs (AMD EPYC, Intel Xeon).", "r²SCAN relaxation, 128 runs (164 atoms): 131 to 1,027 s each on 16 vCPUs (AMD EPYC, Intel Xeon).", "HSE06 single point, 4 runs (164 atoms): 417 to 1,067 s each on 16 vCPUs (AMD EPYC, Intel Xeon)."]}